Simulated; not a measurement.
{"formula": "Ba2Sr5Mg", "space_group": "Pbam", "property": "magnetic ground state among collinear orders", "method": {"name": "r²SCAN", "program": "dft", "known_error": "On metals with no moment on V to Ni or in an f shell in our tests, it told rightly whether a magnet has a net moment or is an antiferromagnet in 4 of 7, gave moments to 7 of 18 that have no magnetic order, and made weak magnets' moments several times too large. Its competing phases and elements may have used any of our builds. Put on one zero, their energies agreed within 0.13 meV per atom in nine of ten, but about one magnetic run in fifty ended in another state."}, "notes": ["The moments are spins alone, and a site's is that within a sphere whose radius is about 0.4 of its atom's shortest bond.", "A label such as Sr1 counts that element's sites, in the structure's order."], "caution": "Some of these results are doubtful; see the notes after them.", "structure": {"cell": {"a": 10.482, "b": 18.816, "c": 4.418}, "sites": [["Ba", "4g", 0.2076, 0.3856, 0], ["Sr", "2b", 0, 0, 0.5], ["Sr", "4g", 0.1975, 0.6148, 0], ["Sr", "4h", 0.006, 0.2243, 0.5], ["Mg", "2d", 0, 0.5, 0.5]], "relaxed_in": "r²SCAN", "starting_structure": "a calculated one from the Alexandria database"}, "values": {"magnetic_order": "ferrimagnetic", "kind_of_order_is_decided_in_this_method": true, "net_moment_μB_per_formula_unit": 0.09, "magnetisation_T": 0.003, "site_moments_μB": {"Ba": -0.03, "Sr1": -0.1, "Mg": 0.12}, "spin_polarisation_at_fermi_level_percent": -29, "list_of_orders": [{"order": "weak moments", "energy_meV_per_magnetic_atom": 0}, {"order": "no moments", "energy_meV_per_magnetic_atom": 81}]}, "ground_state": {"method": "r²SCAN", "program": "dft", "energy_above_hull_meV_per_atom": 25}, "notes_on_the_results": {"notes": ["By their coarse meshes of k-points, the list's energies can be several meV off.", "The polarisation is averaged over about 0.1 eV, and is negative since it favours the minority spin.", "Spins are parallel out to 4.42 Å, and opposed in all of the Mg–Sr1 pairs at 5.24 Å and in all at 6.85 Å. DFT often gives a metal weak moments that the real one lacks, so this one's may not be real.", "This is the lowest state found from two collinear starts. The list's distances and energies, per magnetic atom, are from rougher runs with fewer k-points, on the structure relaxed from parallel spins. With the two compared states relaxed and with the full k-points, the best other state whose large spins aren't parallel, which has no moments, lies 80 meV per magnetic atom higher. The atoms that count as magnetic here are 1/5 of the Sr and all of the Mg."]}}